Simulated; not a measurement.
{"formula": "TlLuTe2", "space_group": "R-3m", "property": "point defect", "of": {"defect": "interstitial Tl"}, "method": {"name": "r²SCAN+rVV10 supercell at one k-point, searched from several starting structures in PBEsol, corrected for its size, and set against HSE06's band edges", "program": "VASP 6.6.1, with our DFT code for the band edges and the permittivity, and pydefect 0.10.1 for the correction"}, "notes": ["Charges from +1 to −1 were calculated, in a supercell of 48 atoms whose images lie 12.1 Å apart. There, at one mean-value k-point, away from Γ, VASP relaxed seven defect structures with PBEsol, and then, with r²SCAN+rVV10, the best at each charge that the defect held. A relaxation stops, often at its first step in the second functional, once it is predicted to gain under 4 meV more in the first or 8 meV in the second, and that gain is counted. One that runs out of steps may have up to 50 meV left. The size correction (after Kumagai and Oba) uses a static permittivity of 19 to 23 by axis.", "The remaining notes are on the crystal's structure and ground state.", "Without spin–orbit coupling, a narrow gap in r²SCAN+rVV10 of a compound of Sb, Te, Hg or Tl can be too wide as well as too narrow.", "With spin–orbit coupling a gap in r²SCAN+rVV10 is usually too narrow, so it needn't be nearer the real one than the gap without."], "caution": "Some of these results are doubtful; see the notes after them.", "values": {"host_band_gap_eV": 0.96, "stable_charges": [1, 0], "transition_levels": [{"charges": "+1/0", "above_valence_band_eV": 0.77, "below_conduction_band_eV": 0.19, "kind": "probably a shallow donor"}], "formation_energy_with_fermi_level_at_valence_band_top_eV": {"+1": 1.61, "0": 2.38}, "formation_energy_with_fermi_level_in_mid_gap_eV": 2.09, "growth_for_these_energies": {"favours_the_defect": "most", "chemical_potentials_from_elements_at_0_K_eV": {"Tl": 0.0}, "in_equilibrium_with": ["elemental Tl"]}, "opposite_growth": {"chemical_potentials_from_elements_at_0_K_eV": {"Tl": -0.74}, "in_equilibrium_with": ["elemental Te", "solid Lu₂Te₃ from the Materials Project"], "adds_to_formation_energy_eV": 0.74}, "unpaired_electrons": {"+1": 0, "0": 1}}, "structure": {"cell": {"a": 4.336, "c": 24.289}, "sites": [["Tl", "3a", 0, 0, 0], ["Lu", "3b", 0, 0, 0.5], ["Te", "6c", 0, 0, 0.2369]], "relaxed_in": "r²SCAN+rVV10", "starting_structure": "a calculated one from the Materials Project"}, "ground_state": {"method": "r²SCAN+rVV10", "program": "our DFT code", "energy_above_hull_meV_per_atom": 0, "magnetic_order": "none"}, "notes_on_the_results": {"notes": ["Aligned by the mean electrostatic potential, HSE06's valence-band top lies 0.07 eV below r²SCAN+rVV10's, and its conduction-band bottom 0.16 eV above r²SCAN+rVV10's, whose gap is 0.73 eV with the supercell's settings. These values leave out spin–orbit coupling, which narrows the ground state's gap by 0.14 eV. Unless it is said below, a deep level stays put while those edges move, so its depth changes by that edge's shift.", "At a charge of 0 the electron has a wide orbital made of the band's own states, so that electron's energy is counted from the conduction-band bottom, and moves with it from r²SCAN to HSE06.", "At a charge of +1, it has 3 Tl at 3.08 Å, 4 Te at 3.15 to 3.20 Å and 1 Lu at 3.57 Å. At a charge of 0, with one unpaired electron and 48% of the atoms' spin on four Lu and two Tl, it has 3 Tl at 3.07 to 3.12 Å, 4 Te at 3.08 to 3.24 Å and 1 Lu at 3.53 Å.", "The following capture's numbers are only for information, and aren't settled, since a carrier has a wide orbital, which so small a cell confines. At a charge of 0 the defect can capture a hole from the valence-band top, which frees 0.77 eV. The atoms then move, by 5.8 amu^½ Å in mass-weighted distance, and give 0.13 eV to phonons, so the emission peaks at 0.64 eV. Of that relaxation, 0.08 eV is the correction for the cell's size, mostly for the ions' polarisation beyond it. The motion and its forces are only those within the cell. They relax too little within the cell for the phonons' energy to be told from noise, but by a classical estimate the band is 0.19 eV wide at half its height at 300 K. As it came, that energy is 9 meV, for a Huang–Rhys factor of 13.2, which is only for information. The two states' parabolas cross 0.82 eV up, which is the classical barrier to capture without light. Any error in HSE06's gap passes into these energies.", "These further numbers aren't settled. A state at a charge of −1 isn't counted, since a carrier is too loosely held for this method to be trusted on its energy. If it is counted, then by r²SCAN+rVV10's own states, at +1, 0 and −1, (0/−1) lies 0.05 eV below the conduction-band bottom. A carrier in a wide orbital is counted from its band edge there, and moves with it from r²SCAN to HSE06. The energy of so spread an electron depends on the cell. At its one k-point, the perfect crystal's lowest empty level lies 0.07 eV above the conduction-band bottom.", "The level (+1/0) is probably shallow, since nearly all of its depth is the correction for the cell's size. Each charge's spin was chosen at a k-point that splits degenerate levels, and in PBEsol unless another came close there, so a higher one may be the true one. Only its likeliest places were calculated, so a lower one may have been missed. Only the nearest neighbours are listed, so longer bonds may be left out."], "on_the_method": {"known_error": "This sort of defect wasn't checked systematically, but donors' levels deeper than 0.1 eV were 0.4 eV from measured ones on average, and anion vacancies' 0.6 eV; formation energies were 0.5 eV off for Schottky and Frenkel pairs, nearly all in halides, and a like calculation of neutral oxygen vacancies was 0.8 eV off."}}, "run_times": {"this_property": ["Our DFT code, r²SCAN single point, 2 runs (4 atoms): 6 s (81 k-points) and 7 s (338 k-points) on 4 vCPUs.", "Our DFT code, r²SCAN single point with band energies, 2 runs (4 atoms, 196 k-points): 7 s (bands at 14 k-points) and 10 s (bands at 99 k-points) on 4 vCPUs.", "Our DFT code, HSE06 single point with band energies (4 atoms, 108 k-points, bands at 3 k-points): 43 s on 16 vCPUs (Intel Xeon).", "Our DFT code, r²SCAN single point with band energies (4 atoms, 196 k-points, bands at 4 k-points): 11 s on 4 vCPUs (Intel Xeon).", "Our DFT code, r²SCAN DFPT Γ-point phonons, permittivity and Born charges with their ground state (4 atoms, 108 k-points, 256-point k-mesh for the density and further k-points of its own for the field's response): 3.2 min on 4 vCPUs (Intel Xeon).", "pydefect, finite-size charge corrections, 9 runs: 2 to 3 s each on 4 vCPUs (AMD EPYC), summing to 20 s.", "Its runs, timed or not, include those on the perfect crystal, and any on an element, but not those behind its hull of competing phases."]}}